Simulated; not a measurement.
{"formula": "NaEuP4O12", "space_group": "P2_1/c", "property": "band gap", "method": {"name": "HSE06, without phonons or spin–orbit coupling", "program": "dft", "known_error": "We have no test on trivalent europium, whose empty 4f level may set the gap, and in our tests on three chalcogenides of divalent europium, whose gaps start from 4f levels, HSE06 was 1 to 1.5 eV narrower than the measured gap."}, "notes": ["HSE06 with spin–orbit coupling isn't set up here for magnets.", "Spin–orbit coupling, which is left out, splits a partly filled f shell, and may change this gap markedly.", "The remaining notes are on the crystal's structure and ground state.", "r²SCAN puts Eu's filled 4f levels too high, which narrows the gap of a compound of divalent Eu or closes it, and its volume can be 5% too small. It also binds trivalent Eu too weakly, by about 0.6 eV for each Eu atom beyond its usual error, in our test against measurement.", "r²SCAN can choose the wrong magnetic order, or give one to a crystal that really has none."], "caution": "The crystal's structure or ground state is in some doubt; see the notes after the results.", "structure": {"cell": {"a": 7.198, "b": 13.083, "c": 12.135, "beta": 125.73}, "sites": [["Na", "4e", 0.0628, 0.2216, 0.0633], ["Eu", "4e", 0.463, 0.2185, 0.9767], ["P", "4e", 0.0077, 0.6016, 0.2569], ["P", "4e", 0.1129, 0.6148, 0.7365], ["P", "4e", 0.3447, 0.6285, 0.1962], ["P", "4e", 0.4312, 0.09, 0.6993], ["O", "4e", 0.0728, 0.5131, 0.7907], ["O", "4e", 0.0974, 0.6258, 0.167], ["O", "4e", 0.095, 0.1468, 0.8976], ["O", "4e", 0.1928, 0.6082, 0.4056], ["O", "4e", 0.2002, 0.1659, 0.2946], ["O", "4e", 0.2152, 0.6893, 0.85], ["O", "4e", 0.2962, 0.5801, 0.7095], ["O", "4e", 0.3271, 0.7118, 0.1066], ["O", "4e", 0.3455, 0.162, 0.5837], ["O", "4e", 0.3521, 0.5221, 0.134], ["O", "4e", 0.3633, 0.1094, 0.7922], ["O", "4e", 0.4732, 0.1323, 0.1553]], "relaxed_in": "r²SCAN", "starting_structure": "a calculated one from the Materials Project"}, "values": {"band_gap_eV": 3.6, "gap_type": "direct", "valence_top_at": "Γ", "conduction_bottom_at": "Γ", "least_direct_gap_eV": 3.6, "band_gap_with_spin_orbit_eV": null}, "ground_state": {"method": "r²SCAN", "program": "dft", "energy_above_hull_meV_per_atom": 0, "band_gap_eV": 0.84, "magnetic_order": "ferromagnetic", "kind_of_order_is_decided_in_this_method": false}, "notes_on_the_results": {"notes": ["Both edges belong to the majority spin.", "The remaining notes are on the crystal's structure and ground state.", "Its Eu has a moment of about 6 μB, which marks it as trivalent, or nearly so. The real trivalent ion has no moment in its ground state, since its orbital moment, which is left out here, cancels its spin. r²SCAN also puts its one empty majority-spin 4f level at or just above the Fermi level, which closes any real gap or makes it far too narrow.", "The magnetic order is undecided, since the lowest states are too close to rank with confidence."]}, "run_times": {"this_property": ["HSE06 single point with band energies (72 atoms, 6 k-points, bands at 6 k-points, spin-polarised): 2.2 min on 32 vCPUs (AMD EPYC)."]}}